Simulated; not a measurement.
{"formula": "CsB3O5", "space_group": "P2_12_12_1", "property": "the band gap as a Kohn–Sham gap plus an explicit derivative discontinuity", "method": {"name": "the GLLB-SC potential, starting from the crystal as relaxed in r²SCAN", "program": "GPAW 26.7.0", "run_in": "GLLB-SC", "in_general": "Kuisma and colleagues' potential (2010) models exact exchange, and jumps when an electron is added. It runs self-consistently on the ground state's structure, in any antiferromagnetic order, without spin–orbit coupling. Against measured gaps (Tran and Blaha's list, 2017), at measured cells, ours err by 0.35 eV without bias for 29 common s–p semiconductors. They average 0.8 eV too high for 19 wide-gap insulators, and 0.9 too low for four copper(I) compounds. GPAW gives the levels and the discontinuity, and our own scripts find the band edges. Any check in JDFTx uses pseudopotentials from an atomic solver of our own, since it can't read GPAW's files."}, "structure": {"cell": {"a": 6.047, "b": 8.48, "c": 9.599}, "sites": [["Cs", "4a", 0.0072, 0.2359, 0.1326], ["B", "4a", 0.0306, 0.9255, 0.8038], ["B", "4a", 0.071, 0.1472, 0.6445], ["B", "4a", 0.2364, 0.6275, 0.033], ["O", "4a", 0.0447, 0.7697, 0.7745], ["O", "4a", 0.0891, 0.5619, 0.944], ["O", "4a", 0.1277, 0.4804, 0.6026], ["O", "4a", 0.1682, 0.03, 0.7387], ["O", "4a", 0.2502, 0.2159, 0.5608]], "relaxed_in": "r²SCAN", "starting_structure": "a measured one from the Crystallography Open Database"}, "values": {"band_gap_in_GLLB-SC_in_eV": 10.02, "excess_of_the_least_direct_gap_over_the_band_gap_in_GLLB-SC_in_eV": 0.02}, "notes_on_the_results": {"notes": ["Band gap in GLLB-SC, by GPAW, on the structure that r²SCAN gave: 10.02 eV, indirect, from a point near k = (0, 0.23, 0) to Γ. At their nearest, the two edges' k-points lie 0.17 Å⁻¹ apart. The least direct gap is 10.04 eV, at Γ. Here k is in the reciprocal axes of the conventional cell.", "The Kohn–Sham levels lie 7.24 eV apart, and the derivative discontinuity raises the empty ones by 2.78 eV.", "Band gap in r²SCAN itself, by our DFT code in the ground state: 6.13 eV, indirect, from a point near k = (0, 0.23, 0) to Γ."]}, "run_times": {"this_calculation": ["GPAW, GLLB-SC ground state and band-edge search (36 atoms, 24 k-points): 28 min on 16 vCPUs (AMD EPYC)."]}}